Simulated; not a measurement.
{"formula": "Li2HgPb5", "space_group": "Cmcm", "property": "core-level shift in X-ray photoemission", "of": {"line": "Hg 4f", "reference": "mercury, in space group 166"}, "method": {"name": "r²SCAN without spin–orbit coupling, with a core electron lifted to the Fermi level on one atom in a supercell of 80 atoms, and the valence electrons relaxed (ΔSCF). Our own script subtracts the reference crystal's result", "program": "VASP 6.6.1", "known_error": "In our tests on 43 lines of metals it missed the measured shifts by 0.3 eV on average, and Pd's and Pt's in intermetallics were about 0.6 too high."}, "notes": ["A positive shift is a higher binding energy than the reference's. The initial-state part is from the level's depth in the ground state, and the screening part is positive where the hole is screened less well than in the reference. Satellites, vibrations and surfaces are left out.", "The level's depth is from the crystal's own cell, and the screening part from two runs of the supercell with the same settings, with the hole and without. There the hole's atom is a species of its own, and the others may have softer PAW files.", "The reference was calculated at its measured structure."], "structure": {"cell": {"a": 3.456, "b": 11.615, "c": 21.013}, "sites": [["Li", "8f", 0, 0.1745, 0.1551], ["Hg", "4c", 0, 0.7693, 0.25], ["Pb", "4c", 0, 0.5023, 0.25], ["Pb", "8f", 0, 0.0939, 0.6122], ["Pb", "8f", 0, 0.3675, 0.533]], "relaxed_in": "r²SCAN", "starting_structure": "a calculated one from the Alexandria database"}, "values": {"binding_energy_from_the_fermi_level_eV": 100.21, "binding_energy_shift_eV": 0.31, "initial_state_part_eV": 0.43, "screening_part_eV": -0.12, "counted_from": "the Fermi level", "reference_counted_from": "the Fermi level"}, "ground_state": {"method": "r²SCAN", "program": "our DFT code", "energy_above_hull_meV_per_atom": 39, "magnetic_order": "none"}, "run_times": {"this_property": ["VASP, r²SCAN ground state with its core levels, 2 runs: 39 s (1 atom, 22×22×22 k-mesh) and 13 min (16 atoms, 300 k-points) on 16 vCPUs (AMD EPYC).", "VASP, r²SCAN ΔSCF core-level binding energy from a ground state and a core-hole run, 2 runs: 4.9 min (27 atoms, 50 k-points) and 21 min (80 atoms, 16 k-points) on 16 vCPUs.", "Together these used 10 vCPU-hours.", "Its runs, timed or not, include those on its reference."]}}